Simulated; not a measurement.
{"material": "amorphous W₅₁Hf₃₉Ni₁₀", "nominal_atomic_percent": {"Hf": 39.0, "Ni": 10.0, "W": 51.0}, "how_its_cells_were_made": "The learned potential PET-MAD-S 1.6 cooled 6 melts of about 100 atoms (starting temperature 2700 to 3200 K) at 21 to 25 K/ps, with its pressure corrected to DFT's, to 45% of their starting temperature, and then to 300 K in a few ps. VASP, in r²SCAN at one k-point, without spin, then relaxed each glass's atoms and volume at 0 K. So fast a quench leaves more disorder than a real glass has, and the composition may really crystallise or unmix.", "cell": "Number 5 of 6. One cell's values scatter about the glass's.", "atoms_in_the_cell": {"Hf": 39, "Ni": 10, "W": 51}, "structure": {"method": "A learned potential's quench, relaxed in r²SCAN by VASP.", "cubic_cell_side_angstrom": 12.149, "positions_angstrom": {"Hf": [[6.15, 9.0, 9.31], [9.55, 0.25, 9.24], [2.37, 2.32, 11.15], [9.82, 7.72, 10.86], [3.65, 9.23, 7.39], [6.77, 4.21, 8.59], [8.04, 2.44, 10.73], [1.64, 6.73, 7.78], [11.12, 3.12, 10.75], [9.2, 0.46, 5.78], [2.87, 7.01, 0.33], [6.15, 9.54, 3.76], [6.93, 11.32, 7.82], [6.89, 4.27, 1.21], [6.93, 10.33, 0.97], [3.65, 4.21, 1.08], [0.16, 12.05, 4.55], [3.69, 4.5, 9.26], [3.46, 11.3, 9.75], [8.89, 9.49, 7.66], [11.11, 7.95, 3.43], [4.81, 3.24, 6.42], [2.02, 1.36, 2.34], [10.95, 5.71, 9.03], [6.05, 0.76, 4.87], [3.19, 11.02, 4.45], [9.63, 3.1, 8.06], [9.33, 0.07, 0.46], [1.0, 9.18, 5.82], [5.82, 6.15, 10.84], [12.11, 1.83, 6.81], [8.1, 2.2, 3.09], [8.07, 6.78, 8.54], [4.41, 0.24, 7.1], [11.38, 10.3, 10.92], [12.07, 10.77, 1.79], [6.25, 7.22, 1.65], [0.48, 0.59, 9.57], [4.2, 12.14, 0.29]], "Ni": [[7.37, 11.9, 3.05], [5.34, 10.43, 5.86], [7.42, 8.0, 11.64], [6.67, 5.64, 6.22], [6.09, 6.97, 4.26], [8.31, 8.28, 2.98], [4.94, 11.7, 2.59], [7.87, 10.36, 5.35], [2.38, 11.03, 2.01], [1.66, 11.96, 11.89]], "W": [[7.16, 1.69, 7.74], [3.09, 3.9, 3.88], [1.14, 5.82, 2.34], [5.71, 4.44, 3.8], [11.12, 7.22, 6.22], [2.59, 1.6, 5.29], [5.01, 1.77, 9.42], [4.09, 9.24, 1.81], [11.41, 11.16, 7.41], [4.92, 9.19, 11.6], [0.58, 3.24, 4.18], [10.96, 1.59, 2.67], [5.03, 6.64, 8.1], [9.25, 5.3, 6.33], [10.14, 3.11, 4.88], [8.68, 5.13, 11.15], [0.81, 3.71, 8.77], [11.77, 4.67, 6.4], [5.41, 3.01, 11.48], [4.13, 5.89, 5.74], [8.44, 7.55, 5.3], [2.11, 9.65, 11.97], [10.37, 9.82, 5.33], [0.63, 7.61, 10.51], [0.57, 3.54, 1.19], [1.35, 9.74, 8.92], [2.62, 1.93, 8.18], [4.88, 2.22, 2.56], [9.52, 10.97, 3.12], [1.78, 8.51, 2.82], [6.28, 8.24, 6.51], [1.78, 11.69, 7.08], [6.67, 1.19, 0.91], [1.37, 6.32, 4.84], [8.42, 10.17, 10.5], [11.92, 1.2, 0.29], [6.63, 12.03, 10.7], [3.64, 8.22, 4.83], [2.12, 4.07, 6.45], [11.44, 5.63, 0.03], [7.63, 3.23, 5.7], [11.31, 8.57, 8.38], [9.25, 6.43, 1.35], [9.61, 9.29, 1.06], [8.2, 5.26, 3.64], [3.75, 6.43, 2.99], [3.4, 7.92, 9.92], [10.86, 4.93, 2.97], [12.01, 8.08, 0.8], [1.48, 5.13, 10.84], [9.72, 3.39, 1.09]]}}, "density": {"method": "The volume that VASP's r²SCAN gave after the learned potential's quench.", "known_error": "Against 31 measured amorphous metals it was 3% high on average, and its root-mean-square error in a change was 9%.", "g_per_cm3": 15.7}, "resistivity": {"method": "Calculated by the Kubo–Greenwood formula, in r²SCAN without spin, by our plane-wave PAW DFT code, at 500 eV on a shifted 3×3×3 mesh. The formula's delta function is broadened to a half-width of 0.1 eV at 1/e of its height. The conductivity is averaged over the axes. The structure is VASP's relaxed one, with no thermal motion, so the temperature enters only by the Fermi function. Spin–orbit coupling, localisation beyond the cell, and a real sample's impurities, voids and surfaces are left out.", "known_error": "It narrowly missed our bar on 93 measured amorphous metals with under 40% of Mn, Fe and Co. It was about 10% low on average, and the root-mean-square error of the logarithm was 26% (32% among films), against 53% for one constant. By a split made afterwards, the 71 that are based on transition metals give 21% against 28%, with 83% of clearly different pairs in the right order, where our bar is 85%. All ten that measure over 300 µΩ cm came out at 0.4 to 0.7 of that. Only one of the 93 held nitrogen, and none was a boride or phosphide of an early transition metal.", "at_300_k_microohm_cm": 162.0, "at_other_broadenings_microohm_cm": {"0.05 eV": 163.0, "0.2 eV": 161.0, "0.4 eV": 157.0}, "notes_on_the_results": {"cautions": ["Among the checked alloys that were calculated at 100 to 200 µΩ cm, one constant did as well as this method (22%), so a small difference from another such alloy may not be real."]}}, "density_of_states": {"method": "Our sums over the same levels, in r²SCAN without spin, by our plane-wave PAW DFT code, each broadened by exp(−x²/s²) with s = 0.15 eV, and counting both spins.", "known_error": "It wasn't checked against measurements. A measured Sommerfeld coefficient is larger than the bare one, by the electrons' coupling to vibrations and spins.", "at_the_fermi_level_per_ev_and_atom": 0.77}, "run_times": ["r²SCAN ground state and Kubo–Greenwood sums in our DFT code (100 atoms): 571 s on 16 vCPUs (AMD EPYC)."]}